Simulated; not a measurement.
{"formula": "Ti4Nb3Bi", "space_group": "P4/mmm", "property": "orbital make-up of the electronic states", "method": {"name": "r²SCAN, with Löwdin's projections of the states", "program": "our DFT code", "known_error": "In our tests on 61 crystals, our DFT code and VASP agreed within 0.05 eV on a centre and 1 point on a share nine times in ten, but another choice of orbitals often changes a share by 10 to 60% of itself, and typically moves a centre by 0.1 eV, or by 0.3 for an early metal's d and 0.7 for a metal's p."}, "notes": ["Our DFT code projects the states on free atoms' orbitals, made orthogonal by Löwdin's method, and our own script averages over energy, so counts and shares are approximate.", "A shell's centre is the mean energy of the middle 80% of its filled states, over all its element's atoms, and its marks are the means around their 10% and 90% points. Its count includes its share of the bonds, so a formally empty shell has one too.", "Energies are from the Fermi level, and states are counted down to −17 eV. A shell may have gaps between its marks, so its centre is a mean and needn't be a level. Weight in a distant band can pull a mark far out, and the centre too.", "Densities of states are of both spins, and are converged to about 5%, except beside narrow peaks and in dips. Those at the Fermi level are averaged over about 0.1 eV, so beside a steep edge they take in its tail.", "The rest of the states lies in shells that aren't named, such as most elements' outer s, or in no orbital, as between the atoms. Most metals' empty p shells aren't projected on, so their neighbours' counts and shares take in part of that weight.", "These states are calculated without spin–orbit coupling, which would split Bi 6p.", "The remaining notes are on the crystal's structure and ground state.", "r²SCAN can give a metal moments that are too large, or that the real one lacks, and can choose the wrong order."], "structure": {"cell": {"a": 4.731, "c": 6.556}, "sites": [["Ti", "4i", 0, 0.5, 0.2349], ["Nb", "1a", 0, 0, 0], ["Nb", "1b", 0, 0, 0.5], ["Nb", "1c", 0.5, 0.5, 0], ["Bi", "1d", 0.5, 0.5, 0.5]], "relaxed_in": "r²SCAN", "starting_structure": "a calculated one from the Alexandria database"}, "values": {"filled_shells": {"Ti 3d": {"electrons_per_atom": 2.9, "centre_eV": -1.33, "lower_mark_eV": -3.2, "upper_mark_eV": -0.3}, "Nb 4d": {"electrons_per_atom": 4.4, "centre_eV": -1.55, "lower_mark_eV": -3.2, "upper_mark_eV": -0.5}, "Bi 6s": {"electrons_per_atom": 1.6, "centre_eV": -12.15, "lower_mark_eV": -12.4, "upper_mark_eV": -9.8}, "Bi 6p": {"electrons_per_atom": 3.6, "centre_eV": -4.09, "lower_mark_eV": -5.4, "upper_mark_eV": -1.7}}, "states_at_the_fermi_level_per_eV_per_atom": 0.76, "mean_states_per_eV_per_atom_in_ranges_from_the_fermi_level": {"−1.5 to 0 eV": 1.35, "−0.3 to 0 eV": 0.77, "0 to 0.3 eV": 0.82, "0 to 1.5 eV": 0.89}, "shares_at_the_fermi_level_percent": {"Ti 3d": 49, "Nb 4d": 33, "Bi 6p": 2, "the rest": 16}, "states_at_the_fermi_level_per_eV_per_atom_of_its_element": {"Ti 3d": 0.74, "Nb 4d": 0.66, "Bi 6s": 0.014, "Bi 6p": 0.14}}, "ground_state": {"method": "r²SCAN", "program": "our DFT code", "energy_above_hull_meV_per_atom": 55, "magnetic_order": "antiferromagnetic"}, "notes_on_the_results": {"notes": ["Within 1.5 eV of the Fermi level the density of states, per eV and atom and averaged over about 0.1 eV, is highest (1.95) at −1.00 eV. It stays above half of that from −1.73 to −0.28 eV, which reaches beyond those 1.5 eV. Within 1.5 eV of the Fermi level it is lowest (0.46) at +0.95 eV."]}, "run_times": {"this_property": ["Our DFT code, r²SCAN single point with density of states (8 atoms, 384 k-points, 1,960-point k-mesh for the density of states, spin-polarised): 64 s on 16 vCPUs (AMD EPYC)."]}}